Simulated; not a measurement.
{"formula": "CaGa2O4", "space_group": "Pna2_1", "property": "relaxed structure and ground state", "method": {"name": "PBE", "program": "dft", "in_general": "The crystal is relaxed with density functional theory in a plane-wave PAW code, using PBE, a GGA functional, with spin. DFT starts from a learned potential's guess (PET-MAD or PET-OMat) where that lies near the starting structure, and from the starting structure too where the guess goes far. A few collinear magnetic orders are tried wherever a moment survives, and the relaxation keeps the starting symmetry unless such an order lowers it. All this is at 0 K, for perfectly ordered crystals, without zero-point energy, spin–orbit coupling, a Hubbard U or long-range dispersion forces."}, "values": {"volume_Å3_per_atom": 13.56, "density_g_per_cm3": 4.26, "formation_energy_eV_per_atom": -2.215, "band_gap_eV": 3.0, "least_direct_gap_eV": 3.0, "magnetic_order": "none"}, "structure": {"cell": {"a": 10.433, "b": 7.86, "c": 9.263}, "sites": [["Ca", "4a", 0.1127, 0.0082, 0], ["Ca", "4a", 0.1826, 0.4974, 0.0466], ["Ga", "4a", 0.0958, 0.6826, 0.6688], ["Ga", "4a", 0.114, 0.2846, 0.6693], ["Ga", "4a", 0.1313, 0.6916, 0.3417], ["Ga", "4a", 0.1502, 0.2419, 0.3428], ["O", "4a", 0.0288, 0.477, 0.6054], ["O", "4a", 0.0395, 0.2373, 0.8482], ["O", "4a", 0.0446, 0.1748, 0.192], ["O", "4a", 0.0889, 0.1359, 0.5119], ["O", "4a", 0.1842, 0.6502, 0.8388], ["O", "4a", 0.2005, 0.4706, 0.3182], ["O", "4a", 0.2075, 0.7465, 0.5196], ["O", "4a", 0.2056, 0.7914, 0.1742]], "relaxed_in": "PBE", "starting_structure": "a measured one from the Crystallography Open Database", "before_relaxation": {"space_group": "Pna2_1", "cell": {"a": 10.189, "b": 7.725, "c": 9.032}, "sites": [["Ca", "4a", 0.114, 0.0009, 0], ["Ca", "4a", 0.1777, 0.4919, 0.0477], ["Ga", "4a", 0.094, 0.6867, 0.671], ["Ga", "4a", 0.1174, 0.2848, 0.6718], ["Ga", "4a", 0.1286, 0.6914, 0.3439], ["Ga", "4a", 0.1521, 0.2415, 0.3446], ["O", "4a", 0.031, 0.482, 0.6108], ["O", "4a", 0.045, 0.238, 0.8538], ["O", "4a", 0.048, 0.169, 0.1938], ["O", "4a", 0.094, 0.131, 0.5188], ["O", "4a", 0.179, 0.668, 0.8458], ["O", "4a", 0.196, 0.473, 0.3218], ["O", "4a", 0.202, 0.76, 0.5228], ["O", "4a", 0.203, 0.791, 0.1788]]}}, "measured": ["Measured at an unlisted temperature: a = 10.189 Å, b = 7.725 Å and c = 9.032 Å (Zeitschrift für anorganische und allgemeine Chemie, 1973; COD 2002270). The relaxed volume is 6.8% larger. In the measured cell, the relaxed fractional coordinates put every atom within 0.16 Å of its measured place."], "notes_on_the_results": {"notes": ["Relaxed CaGa₂O₄: space group Pna2_1, 56 atoms in the primitive cell, 13.56 Å³ per atom, 4.26 g/cm³", "Neighbours: Ca1 has 7 O (6 at 2.32 to 2.66 and 1 at 3.27 Å) [1 more O at 3.59 Å]. Ca2 has 8 O (6 at 2.27 to 2.64 and 2 at 3.13 to 3.21 Å). Ga1, Ga2 and Ga4 have 4 O at 1.84 to 1.89 Å [GaO₄, with angles of 96 to 128°]. Ga3 has 4 O at 1.87 to 1.90 Å [GaO₄ tetrahedron, angles 97 to 130°]. O1 and O3 have 2 Ga at 1.85 to 1.86 Å (113 to 115° apart) and 1 Ca at 2.28 to 2.32 Å. O2 and O5 have 2 Ga at 1.84 to 1.87 Å (108 to 115° apart) and 2 Ca (1 at 2.27 to 2.41 and 1 at 3.13 to 3.27 Å). O4 and O8 have 2 Ga at 1.88 to 1.90 Å (109 to 114° apart) and 2 Ca at 2.39 to 2.64 Å. O6 has 2 Ga at 1.89 Å (139° apart) and 2 Ca at 2.53 and 2.59 Å. O7 has 2 Ga at 1.88 Å (109° apart) and 2 Ca at 2.29 and 2.66 Å. The shortest Ga–Ga distance is 3.02 Å, Ca–Ga 3.18 Å and Ca–Ca 3.94 Å.", "Formation energy: −2.215 eV per atom, from fcc Ca (space group Fm-3m), α-Ga (space group Cmce) and O₂ molecules.", "Magnetism: no moments survive from a start with parallel spins.", "Band gap (PBE): 3.00 eV, direct, at Γ."]}, "run_times": {"this_calculation": ["The learned potential PET-MAD, first guess at the structure, which DFT may not use (56 atoms): 25 s on 4 vCPUs (AMD EPYC).", "PBE single point, 2 runs (56 atoms): 37 s (3×3×3 k-mesh, spin-polarised) and 64 s (54 k-points) on 16 vCPUs (Intel Xeon).", "PBE relaxation (56 atoms, 3×3×3 k-mesh, 6 steps): 61 s on 16 vCPUs (AMD EPYC).", "PBE single point with band energies, 2 runs (56 atoms, 3×3×3 k-mesh): 15 s (bands at 4 k-points) and 62 s (bands at 47 k-points) on 16 vCPUs (AMD EPYC).", "Together these used 65 vCPU-minutes."]}}